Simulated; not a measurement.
{"formula": "SrRh6Ge3Si", "space_group": "P-6m2", "property": "optical response and colour of a metal", "method": {"name": "r²SCAN", "program": "dft", "known_error": "In our tests on 21 metals, its reflectance near 633 nm missed the measured one by 4 percentage points in the median, but by 19 to 28 in copper, TiN and AuAl₂, and in an earlier test by 38 in VN."}, "notes": ["The spectrum is that of independent particles, without local fields or spin–orbit coupling. The free electrons' damping isn't calculated, but taken as 0.1 eV. The transitions between bands are smeared by 0.1 eV, and their lifetimes, which would smooth peaks and dips, are left out.", "A reflectance is a flat surface's at normal incidence, and the colour is that of its mirror reflection in daylight. They and ε are means over polarisations. The film is free-standing and has that mean ε, and the sunlight is AM1.5G. The sphere is far smaller than the wavelength, and a value for a range is a mean over photon energy.", "The lowest plasmon is taken as the first energy at which ε₁ rises through zero with an ε₂ under 2, or under 5 if that zero is sharp. The strongest peak of energy loss can lie far higher. Over 8 eV ε₁ often grazes zero, so the plasmon can be many eV wide, and another zero could have counted. Its energy hasn't been tested against measurement."], "structure": {"cell": {"a": 7.15, "c": 3.833}, "sites": [["Sr", "1a", 0, 0, 0], ["Rh", "3j", 0.5307, 0.4693, 0], ["Rh", "3k", 0.2049, 0.7951, 0.5], ["Ge", "3k", 0.8005, 0.1995, 0.5], ["Si", "1c", "1/3", "2/3", 0]], "relaxed_in": "r²SCAN", "starting_structure": "a guess, made by putting other elements into another crystal's structure, and relaxing or resizing it with learned potentials"}, "values": {"unscreened_plasma_energy_of_free_electrons_eV": 3.26, "polarisation_of_plasmon_and_onset": "none, as they are those of the mean ε", "lowest_plasmon_eV": 17.22, "interband_onset_eV": null, "reflectance_percent": {"450 nm": 49, "550 nm": 55, "633 nm": 55, "650 nm": 55}, "permittivity_at_633_nm": {"ε1": 1.6, "ε2": 23}, "interband_ε2": {"0.5 eV": 38, "0.75 eV": 44, "1 eV": 39, "1.25 eV": 27, "1.5 eV": 27, "2 eV": 22, "3 eV": 13, "5 eV": 7.9}, "colour_CIELAB": {"L*": 78, "a*": 0, "b*": 5, "C*": 5}, "sunlight_absorbed_by_an_opaque_piece_percent": 44, "daylight_through_a_10_nm_film_percent": 23, "width_of_hyperbolic_range_eV": 0.0, "absorption_of_a_small_sphere_in_water_um2_per_um3": {"400 to 700 nm": 15, "700 to 1350 nm": 4.7}, "mean_interband_ε2_from_800_to_2500_nm": 35}, "ground_state": {"method": "r²SCAN", "program": "dft", "energy_above_hull_meV_per_atom": 0, "magnetic_order": "none"}, "notes_on_the_results": {"notes": ["The free electrons' plasma energy is 3.26 eV (3.2 across c and 3.3 along c). The mean ε₁ first rises through zero at 0.51 eV, but with an ε₂ of 46 that is too damped to count as a plasmon. The lowest zero that is sharp, or has little loss, is the plasmon at 17.22 eV.", "The mean ε₂ of the transitions between bands is already over 1 at 0.3 eV, the lowest energy that is looked at, so no onset is given. A clear window, in which it stays under 1 just above the plasmon, is looked for only where the plasmon lies under 5 eV.", "At 633 nm, by axis, ε is −1.5 + 22i across c and 7.8 + 23i along c. Depending on the polarisation, it reflects 57% across c and 52% along c, a contrast of 5 points.", "The absorption of a small sphere of it in water has no strong, clear peak between 0.5 and 5 eV, but rises to 56 μm² per μm³ by 5 eV. The sphere's plasmon needs ε₁ near −3.5 and a small ε₂.", "From 4.55 eV to 6.54 eV, ε₁ is negative for one polarisation and positive for another, and that is the widest of several such stretches. But to count as hyperbolic it has to be larger in size than ε₂ in both, and no such range is 0.05 eV wide. Within that stretch it comes nearest at 5.88 eV, where ε is 0.77 + 6.4i across c and −1.3 + 5.9i along c."]}, "run_times": {"this_property": ["r²SCAN single point with independent-particle optics (11 atoms, 396 k-points, 167 bands, k·p interpolation between the k-points): 2.1 min on 4 vCPUs (AMD EPYC)."]}}